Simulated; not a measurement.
{"material": "amorphous Si₇₆Al₂₄ oxide", "nominal_atomic_percent": {"Al": 8.33, "O": 65.28, "Si": 26.39}, "how_its_cells_were_made": "The learned potential PET-MAD-S 1.6 cooled 6 melts of about 98 atoms (starting temperature 4000 to 4500 K) at 89 to 99 K/ps, with its pressure corrected to DFT's, to 45% of their starting temperature, and then to 300 K in a few ps. VASP, in r²SCAN+rVV10 without spin, then relaxed each glass's atoms and volume at 0 K. Springs kept the hot anions from pairing. So fast a quench leaves more disorder than a real glass has, and the composition may really crystallise or unmix.", "cell": "Number 4 of 6. One cell's values scatter about the glass's.", "atoms_in_the_cell": {"Al": 8, "O": 64, "Si": 26}, "structure": {"method": "A learned potential's quench, last relaxed in r²SCAN+rVV10 by our DFT code.", "cubic_cell_side_angstrom": 11.132, "positions_angstrom": {"Al": [[1.67, 5.22, 7.64], [5.24, 9.44, 9.53], [11.0, 10.04, 8.42], [8.7, 6.3, 2.48], [8.55, 7.99, 5.12], [10.73, 7.74, 3.53], [1.09, 1.31, 8.72], [3.83, 10.01, 5.62]], "O": [[2.4, 2.38, 1.63], [10.44, 1.19, 0.61], [10.11, 9.13, 4.51], [9.41, 6.7, 4.15], [11.13, 4.96, 7.61], [2.25, 3.6, 3.99], [9.82, 7.74, 1.97], [0.9, 7.19, 0.61], [2.71, 6.79, 8.08], [2.77, 1.04, 8.64], [3.76, 9.22, 8.63], [4.78, 9.55, 4.31], [8.77, 2.0, 2.72], [8.53, 0.07, 4.51], [5.0, 6.97, 4.04], [7.23, 8.48, 4.18], [11.0, 0.58, 5.08], [2.23, 5.68, 5.99], [4.74, 2.67, 9.13], [6.25, 4.36, 0.29], [5.17, 2.59, 1.9], [7.9, 2.54, 5.18], [3.84, 1.01, 10.98], [1.68, 5.02, 1.9], [10.72, 9.52, 0.35], [0.41, 11.13, 9.76], [3.29, 7.33, 1.5], [2.62, 4.24, 8.7], [10.51, 0.06, 2.74], [0.55, 0.23, 7.39], [1.07, 8.83, 8.16], [4.11, 1.84, 4.34], [5.45, 6.87, 0.05], [5.09, 5.23, 9.22], [6.81, 1.69, 7.4], [1.21, 7.3, 3.2], [3.73, 4.02, 11.13], [6.61, 4.16, 6.88], [4.54, 9.27, 11.09], [4.75, 0.05, 6.52], [8.31, 8.0, 6.81], [9.75, 4.55, 9.79], [1.94, 1.98, 5.98], [0.09, 2.84, 2.58], [6.78, 8.78, 9.04], [9.79, 7.21, 10.45], [7.08, 5.94, 2.79], [7.18, 10.32, 7.1], [7.61, 5.97, 9.92], [3.99, 3.59, 6.2], [3.97, 0.34, 2.3], [9.08, 5.39, 1.05], [1.67, 11.07, 0.95], [5.7, 4.5, 4.51], [4.61, 5.07, 2.25], [9.0, 3.29, 7.52], [2.2, 10.53, 5.42], [4.85, 6.06, 6.52], [3.23, 8.32, 6.34], [0.08, 2.64, 8.82], [5.67, 8.48, 2.08], [5.38, 0.14, 9.0], [6.4, 1.01, 3.5], [9.34, 9.69, 8.49]], "Si": [[2.95, 0.91, 1.18], [7.64, 2.91, 6.76], [7.86, 1.46, 3.98], [4.93, 1.44, 3.02], [6.05, 0.28, 7.39], [1.85, 6.67, 1.84], [5.63, 5.64, 3.37], [6.13, 5.64, 10.41], [7.93, 9.11, 7.93], [9.06, 5.73, 10.61], [1.6, 3.5, 2.5], [3.07, 2.78, 5.12], [1.22, 0.53, 5.92], [10.04, 10.76, 4.23], [3.98, 4.07, 9.5], [5.7, 8.43, 3.69], [0.21, 11.0, 0.24], [4.13, 1.22, 9.42], [3.38, 6.66, 6.46], [10.26, 3.86, 8.41], [4.68, 8.0, 0.91], [4.92, 3.96, 1.11], [5.3, 4.55, 6.06], [2.58, 8.44, 7.99], [10.24, 1.61, 2.17], [10.6, 7.92, 0.51]]}}, "density": {"method": "The volume that VASP's r²SCAN+rVV10 gave after the learned potential's quench.", "known_error": "It was 4% from the measured density (root mean square) in 45 oxide glasses and dense films.", "g_per_cm3": 2.37}, "thermal_conductivity": {"method": "Calculated by the harmonic theory of Allen and Feldman, in r²SCAN+rVV10 without spin, by our plane-wave PAW DFT code. That relaxed the cell's atoms again at its volume, to 0.003 eV/Å, and found its force constants by perturbation theory, at 500 eV and Γ. They were interpolated to 4×4×4 wavevectors, with the long-ranged forces of the Born charges. A mode's diffusivity sums its couplings to the others by the heat flux, and we gave that sum's delta function a Gaussian's standard deviation of 1.5 meV, which is four spacings of the lower half of the modes. The modes have Bose–Einstein statistics, and the structure is frozen at every temperature. Anharmonicity, the long free paths of sound waves, any electrons' heat and a film's interfaces are left out.", "known_error": "It usually reads low, and it failed its check on films. For about 55 bulk oxide glasses at room temperature, it gave a median 0.8 of the measured value, and 0.65 to 1.1 for eight in ten. About a quarter of those were measured as diffusivities, which we multiplied by our own heat capacities. For 19 oxide and nitride films the median was 0.8 too, but that range was 0.5 to 1.6, and it predicted the changes between one laboratory's films no better than assuming none. In–Zn and In–Ga–Zn oxides read 0.45 to 0.75, and no oxide of Hf or Zr could be checked. Other temperatures are nearly unchecked, and the cold values can be much lower still, as Si₃N₄'s was at 100 K.", "at_300_k_w_per_m_k": 0.969, "along_x_y_and_z_at_300_k_w_per_m_k": [1.18, 0.868, 0.86], "by_temperature_w_per_m_k": {"100 K": 0.478, "150 K": 0.667, "200 K": 0.799, "250 K": 0.896, "300 K": 0.969, "400 K": 1.07, "500 K": 1.13, "600 K": 1.18}}, "dielectric_response": {"method": "Perturbation theory in r²SCAN+rVV10 by our DFT code, on a shifted 2×2×2 mesh, with the ions' part from the harmonic modes at Γ. One soft mode can dominate that part in a cell.", "known_error": "These weren't themselves checked against measurements. In 356 oxide cells both constants were a median 2% above those of a method in VASP, whose static constant erred by about 25% against measured oxides. That one was 1.6 to 1.8 times too high for five of nine films with much La or Zr, and only 0.4 to 0.6 of the four highest measured constants, those of Nb₂O₅, SrTa₂O₆, LaLuO₃ and a bismuth borate.", "electronic_dielectric_constant": 2.26, "static_dielectric_constant": 4.37, "mean_born_charges_e": {"Al": 2.65, "O": -1.63, "Si": 3.2}}, "run_times": ["r²SCAN+rVV10 relaxation, perturbation theory with a field and Allen–Feldman sums in our DFT code (98 atoms): 398 s on 16 vCPUs (AMD EPYC)."]}